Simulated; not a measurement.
{"formula": "YN", "space_group": "Fm-3m", "property": "surface energy and band edges", "of": {"face": "(1 1 0)", "termination": "half a plane of YN, with YN at 1.73 Å beneath it as cut"}, "method": {"name": "r²SCAN on a slab, with HSE06 for the band edges that are marked so", "program": "dft", "known_error": "In our tests on ten faces, ionisation energies were on average 0.4 eV off in HSE06 and 0.8 in r²SCAN, and up to 1.1 and 1.7 too low (MgO), and seven faces' affinities 0.3 and 0.4 eV off on average, and up to 0.9 and 1.2; the surface energy is untested."}, "notes": ["The cut leaves half of one plane on each side, and a face that ends in a whole plane can have very different values.", "The cut breaks 23.6 Y–N (2.45 Å) bonds per nm², for the two new faces together.", "The slab is bare and stoichiometric. A learned potential (PET-OMat) chose its cut and starting positions, from which r²SCAN relaxed it, with its middle held. A reconstruction may have been missed."], "values": {"surface_energy_J_per_m2": 1.74, "ionisation_energy_eV": 3.4, "electron_affinity_eV": 2.82, "ionisation_energy_hse06_eV": 3.74, "electron_affinity_hse06_eV": 2.64, "gap_at_face_eV": 0.58, "tensile_surface_stress_averaged_over_directions_N_per_m": 0.7, "outer_atoms_move_out_from_slab_middle_A": {"Y": -0.21, "N": -0.25}}, "structure": {"cell": {"a": 4.896}, "sites": [["Y", "4a", 0, 0, 0], ["N", "4b", 0.5, 0.5, 0.5]], "relaxed_in": "r²SCAN", "starting_structure": "a measured one from the Crystallography Open Database", "slab": {"atoms": 48, "thickness_A": 20.8, "surface_cell": {"a": 4.9, "b": 6.92, "gamma": 90.0}}}, "ground_state": {"method": "r²SCAN", "program": "dft", "energy_above_hull_meV_per_atom": 0, "magnetic_order": "none"}, "notes_on_the_results": {"notes": ["Another cut of this face gives 2.4 J/m².", "The remaining notes are on the crystal's structure and ground state.", "At its size, the gap in r²SCAN is typically 20 to 40% too narrow, by our tests, and can be under half the real one."]}, "run_times": {"this_property": ["The learned potential PET-OMat, screening and relaxations of candidate slabs, 3 runs (at most 128 atoms): from 24 s (1 face) to 37 s (7 faces) on 16 vCPUs (AMD EPYC), summing to 91 s.", "r²SCAN relaxation in a fixed cell (12 atoms, 49 k-points, cell with vacuum, 4 steps): 15 s on 4 vCPUs (AMD EPYC).", "r²SCAN relaxation in a fixed cell, 7 runs (cell with vacuum): from 8 s (18 atoms, 49 k-points, 3 steps) to 85 s (36 atoms, 20 k-points, 5 steps) on 16 vCPUs, summing to 5.3 min.", "r²SCAN single point, 12 runs: from 2 s (2 atoms, 1,134 k-points) to 36 s (24 atoms, 54 k-points, cell with vacuum) on 4 vCPUs (AMD EPYC), summing to 2.7 min.", "r²SCAN single point, 4 runs (cell with vacuum): from 11 s (28 atoms, 36 k-points) to 25 s (48 atoms, 30 k-points) on 16 vCPUs (AMD EPYC), summing to 75 s.", "r²SCAN single point with band energies, 4 runs (cell with vacuum): from 11 s (18 atoms, 81 k-points, bands at 28 k-points) to 57 s (48 atoms, 30 k-points, bands at 22 k-points) on 16 vCPUs, summing to 2.1 min.", "r²SCAN single point with band energies, 2 runs (2 atoms, bands at 1 k-point): 1 s (8×8×8 k-mesh) and 1 s (9×9×9 k-mesh) on 4 vCPUs (AMD EPYC).", "HSE06 single point, 5 runs: from 3 s (2 atoms, 8×8×8 k-mesh) to 10 min (36 atoms, 12 k-points, cell with vacuum) on 16 vCPUs, summing to 17 min.", "Together these used 7.4 vCPU-hours.", "These runs were for 4 cuts of its faces together."]}}